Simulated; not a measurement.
{"formula": "C12H18MoN6O3", "space_group": "R-3", "property": "orbital make-up of the electronic states", "method": {"name": "r²SCAN+rVV10, with Löwdin's projections of the states", "program": "our DFT code", "known_error": "In our tests on 61 crystals, our DFT code and VASP agreed within 0.05 eV on a centre and 1 point on a share nine times in ten, but another choice of orbitals often changes a share by 10 to 60% of itself, and typically moves a centre by 0.1 eV, or by 0.3 for an early metal's d and 0.7 for a metal's p."}, "notes": ["Our DFT code projects the states on free atoms' orbitals, made orthogonal by Löwdin's method, and our own script averages over energy, so counts and shares are approximate.", "A shell's centre is the mean energy of the middle 80% of its filled states, over all its element's atoms, and its marks are the means around their 10% and 90% points. Its count includes its share of the bonds, so a formally empty shell has one too.", "What a shell has below the lowest energy that is counted, as in the 2s bands of N, O and F, is left out, so its count can be short.", "Energies are from the valence-band top, and states are counted down to −12 eV. A shell may have gaps between its marks, so its centre is a mean and needn't be a level. Weight in a distant band can pull a mark far out, and the centre too.", "The shares of the highest filled and the lowest empty state are means over any states that are degenerate with them. Those within 0.3 eV can differ, since a flatter band nearby can outweigh that state.", "The rest of the states lies in shells that aren't named, such as most elements' outer s, or in no orbital, as between the atoms. Most metals' empty p shells aren't projected on, so their neighbours' counts and shares take in part of that weight.", "The remaining notes are on the crystal's structure and ground state.", "In a crystal of molecules, the gap in r²SCAN+rVV10 was typically 35 to 45% narrower than by G₀W₀ in our tests."], "structure": {"cell": {"a": 11.027, "c": 19.98}, "sites": [["Mo", "6c", 0, 0, 0.2162], ["C", "18f", 0.0103, 0.4795, 0.7162], ["C", "18f", 0.0463, 0.7697, 0.1357], ["C", "18f", 0.0373, 0.2039, 0.0806], ["C", "18f", 0.0576, 0.8254, 0.4037], ["O", "18f", 0.0832, 0.9154, 0.7494], ["N", "18f", 0.0341, 0.4429, 0.2483], ["N", "18f", 0.0793, 0.9031, 0.1346], ["H", "18f", -0.0074, 0.525, 0.0738], ["H", "18f", 0.0226, 0.3073, 0.8286], ["H", "18f", 0.0451, 0.5768, 0.3282], ["H", "18f", 0.071, 0.8614, 0.9323], ["H", "18f", 0.0518, 0.8601, 0.3533], ["H", "18f", 0.0778, 0.9088, 0.4393]], "relaxed_in": "r²SCAN+rVV10", "starting_structure": "a measured one from the Crystallography Open Database"}, "values": {"filled_shells": {"Mo 4d": {"electrons_per_atom": 3.5, "centre_eV": -3.25, "lower_mark_eV": -4.5, "upper_mark_eV": -2.7}, "C 2p": {"electrons_per_atom": 2.8, "centre_eV": -4.89, "lower_mark_eV": -9.1, "upper_mark_eV": -0.3}, "O 2p": {"electrons_per_atom": 4.7, "centre_eV": -1.6, "lower_mark_eV": -3.6, "upper_mark_eV": -0.4}, "N 2p": {"electrons_per_atom": 3.3, "centre_eV": -4.55, "lower_mark_eV": -9.4, "upper_mark_eV": -1.3}, "H 1s": {"electrons_per_atom": 0.7, "centre_eV": -5.78, "lower_mark_eV": -9.2, "upper_mark_eV": -3.5}}, "shares_within_0.3_eV_of_the_valence_band_top_percent": {"C 2p": 84, "O 2p": 9, "N 2p": 5, "the rest": 1}, "shares_within_0.3_eV_of_the_conduction_band_bottom_percent": {"Mo 4d": 55, "O 2p": 29, "C 2p": 6, "N 2p": 3, "H 1s": 1, "the rest": 6}, "shares_of_the_highest_filled_state_percent": {"C 2p": 85, "O 2p": 8, "N 2p": 5, "H 1s": 1, "the rest": 1}, "shares_of_the_lowest_empty_state_percent": {"Mo 4d": 55, "O 2p": 28, "C 2p": 7, "N 2p": 2, "H 1s": 1, "the rest": 7}}, "ground_state": {"method": "r²SCAN+rVV10", "program": "our DFT code", "energy_above_hull_meV_per_atom": 179, "magnetic_order": "none"}, "notes_on_the_results": {"notes": ["The remaining notes are on the crystal's structure and ground state.", "Its volume ends 7% smaller than in the measured structure from which it began. The calculation leaves out thermal and zero-point expansion."]}, "run_times": {"this_property": ["Our DFT code, r²SCAN+rVV10 single point with density of states (80 atoms, 3×3×3 k-mesh, 7×7×7 k-mesh for the density of states): 87 s on 16 vCPUs (Intel Xeon)."]}}